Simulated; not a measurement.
{"what": "the O 1s XPS line at a defect", "defect": "a vacancy of O", "place": "4.3 Å from the electrode's outer plane at interface 2, in the monoclinic HfO₂", "stack": "monoclinic HfO₂(010) between TiN(001) electrodes with 3.7 more O per nm²", "series": ["XPS lines: A vacancy of O (4-fold in the interior), in a stack of monoclinic HfO₂(010) between TiN(001) electrodes with 3.7 more O per nm², by its depth"], "model": "The clean cell has 296 atoms and an area of 107 Å², with sides of 10.6 and 10.7 Å. It repeats the electrode and the oxide with no vacuum, so it's a shorted capacitor with two interfaces, whose outer planes of metal are 21.8 Å apart. The electrode is 5 atomic planes of rock-salt TiN(001). It's strained by +2.5% and −3.0% in the plane, to fit the oxide, which has r²SCAN's lattice. The oxide has 4 O atoms beyond its formula for each interface. From interface 1 to 2, its planes of 8 cations have 12, 16, 16, 16, 16, 16, 16 and 12 O atoms before, between and after them. The learned potential PET-MAD annealed its faces from 2200 K, with springs that kept the electrode whole and the layers from mixing. r²SCAN took the lowest of 3 such stacks, tried 14 local disturbances on it (none of the last round lowered it by over 0.06 eV), and relaxed its atoms and period. It is one model, and a real interface has many structures. ", "method": "XPS binding energies by ΔSCF in VASP 6.6.1, with plane waves to 420 eV and PAW potentials, in the meta-GGA r²SCAN, the meta-GGA LAK and the GGA PBEsol, each self-consistent. A binding energy is the total energy with one core electron taken from one atom, less the ground state's, with the atoms held. The valence electrons relax about the hole. The hole is spherical and has no spin, and the other core electrons are frozen, so there are no multiplets, spin–orbit splittings, satellites or widths. The structures were relaxed beforehand in our DFT code's r²SCAN. The runs have the one k-point (¼, ¼, 0), 0.2 eV of Gaussian smearing and no spin. The electron goes to the Fermi level, so the cell stays neutral. The hole's periodic images are removed by this study's own model of a Gaussian charge between grounded plates, with the oxide's calculated optical permittivity. The metal's electrons screen the hole, partly on its own atom, whose gain is counted in the bands within about 1 eV of the Fermi level. Holes are made only in the metal and within about 5.5 Å of it, since in so small a cell a further one and its images can pull the oxide's conduction band down to the Fermi level. The defect has the lowest form that a search found near its site, from starts that were built by rule or proposed by learned potentials. It's named as it was built, and its bonds show what it became. Only a few of the added and near atoms have a hole. Most near ones were picked for a bond to an added atom or for the largest change of their potential in our DFT code, so they aren't typical. The Fermi level sets its charge. Its own images are removed by that model too, with the static permittivity and a charge that is fitted to the far atoms' levels. The PAW files are Hf_sv_GW, N, O and Ti_sv. Where mixing didn't settle, a run went on by direct minimisation, and any error from FEXCP is that first try's.", "known_errors": "Against measurements, this study's HSE06 values (r²SCAN's at metals) were off on average by 0.32 eV (28.4%) in 55 shifts of atoms at interfaces or defects (with the right sign in 50 of the 51 of 0.3 eV or more), 0.33 eV (12.1%) in 16 shifts between layers (with the right sign in 16 of the 16 of 0.3 eV or more) and 0.42 eV (42% of a typical shift of 1 eV) in 38 lines counted from another element's or from a metal's Fermi level. Our marks are 25% with nine right signs in ten for each of the first two groups, and 0.5 eV for the third. By those, the first misses. Without GeO₂'s values, whose miss led us to change Ge's PAW file, the first group was 0.29 eV (26.6%) off, and the first misses. 49 more measured values have no calculated one. A measured peak's assignment to a bonding is itself often inferred, and some were measured on another shell, as Ga's and Ge's 3d. Of the shifts in the first two groups, O's 12 were 0.50 eV (32.1%) off. As a test of the frozen core, HSE06's shifts between gas molecules were set against all-electron ΔSCF in PySCF: O 1s was, on average over 15 shifts, 0.02 eV (1%) off. The oxide's binding energies include this model's interface dipole, and are probably too high: against 18 measurements, such stacks' barriers for electrons in our DFT code's HSE06 were 0.8 eV off on average (25%) with oxidised interfaces and 1.3 eV (42%) with stoichiometric ones, mostly too low. In r²SCAN, in two stacks on Ru, a 4 × 4 mesh of k-points lowered the metal's line by 0.12 to 0.13 eV, which can be most of a metal atom's shift, and six of the oxide's by up to 0.06 eV (6% of a shift of 1 eV). In four stacks, twice the area moved eight of the oxide's lines by −0.07 to +0.12 eV. It raised most those whose hole draws part of an electron into the oxide, as happens where the barrier is low. ", "notes": ["With the defect, 6 bonds beyond the defect's own atoms have formed or broken, so the changes include a rearrangement of the stack."], "conventions": "A shift is positive where the binding energy is higher, and counts from a layer's mean line in the clean stack: O 1s from that of the monoclinic HfO₂(010). A mean line is that of the layer's regular inner atoms, with their mean initial state and the mean screening of up to three of them. In the oxide they are those 3 to 5.5 Å from the metal, which screens them more than it would a thick film, and so unevenly that this zero is uncertain by a few tenths of an eV. A shift's initial-state part is that of the core's Kohn–Sham level in the ground state, and its final-state part is the rest, which comes from how the hole is screened. Each binding energy is calculated as a difference from the same line in a gas, and put on an absolute scale by the measured O 1s at 539.9 eV in H₂O (as given in Huang, J. Chem. Theory Comput., 20, 7990, 2024). A shift uses no measured value. Bader charges are our DFT code's, in r²SCAN, without the hole. Atoms keep their numbers in the clean stack. A depth counts from the plane that divides two layers, which an interface's own atoms can lie on either side of. Added atoms follow the last. A change is an atom's binding energy with the defect, less its own in the clean stack. Places in Å count from the defect's centre, with z across the layers.", "mean_lines_of_the_clean_stack": [{"line": "O 1s", "layer": "monoclinic HfO₂(010)", "inner_atoms": 32, "of_which_a_hole_counts_in_the_mean": 3, "shift_eV": "the zero", "O 1s binding energy from the Fermi level, eV": {"r²SCAN": 530.87, "LAK": 530.89, "PBEsol": 530.91}, "standard_deviation_of_their_initial_state_shifts_in_PBEsol_eV": 0.19, "part of the line that is screening by the other layers, in the continuum model, eV": -0.27}], "the_same_atoms_in_the_clean_stack": [{"atom": "O287", "place": "1.9 Å into the monoclinic HfO₂(010) from the electrode's outer plane at interface 2", "bonds_angstrom": {"Ti7": 1.81, "Hf277": 1.95}, "bond_angles_degrees": [119], "bader_charge": -1.19, "O 1s shift, eV": {"r²SCAN": -0.97, "LAK": -0.96, "PBEsol": -0.94}, "parts_of_PBEsol's_shift_eV": {"initial_state": -0.25, "final_state": -0.69}, "O 1s binding energy from the Fermi level, eV": {"r²SCAN": 529.91, "LAK": 529.93, "PBEsol": 529.96}, "its_gain_of_electrons_with_the_hole_in_r²SCAN": 0.0}, {"atom": "O258", "place": "4.6 Å into the monoclinic HfO₂(010) from the electrode's outer plane at interface 2", "bonds_angstrom": {"Hf250": 2.093, "Hf273": 2.096, "Hf254": 2.163, "Hf278": 2.499}, "bader_charge": -1.38, "O 1s shift, eV": {"r²SCAN": 0.06, "LAK": 0.05, "PBEsol": 0.06}, "parts_of_PBEsol's_shift_eV": {"initial_state": 0.04, "final_state": 0.02}, "O 1s binding energy from the Fermi level, eV": {"r²SCAN": 530.94, "LAK": 530.94, "PBEsol": 530.97}, "its_gain_of_electrons_with_the_hole_in_r²SCAN": 0.0}], "with_the_defect": [{"place": "4.3 Å into the monoclinic HfO₂(010) from the electrode's outer plane at interface 2", "new_bonds_angstrom": {"N11–Hf280": 2.58, "N21–Hf278": 2.3, "Hf251–O271": 2.8, "Hf273–O287": 2.29, "Hf277–O282": 2.41, "Hf278–O294": 2.4, "Hf279–O295": 2.44, "Hf280–O285": 2.35}, "broken_bonds_angstrom": {"O258–Hf278": 3.23, "O266–Hf278": 2.85}, "atoms_with_a_hole": [{"atom": "O287", "which": "5.2 Å from the defect's centre", "place": "2.0 Å into the monoclinic HfO₂(010) from the electrode's outer plane at interface 2", "bonds_angstrom": {"Ti7": 1.944, "Hf277": 2.022, "Hf273": 2.288}, "bond_angles_degrees": [100, 114, 130], "bader_charge": -1.28, "O 1s shift, eV": {"r²SCAN": -0.57, "LAK": -0.56, "PBEsol": -0.55}, "parts_of_PBEsol's_shift_eV": {"initial_state": 0.0, "final_state": -0.55}, "O 1s binding energy from the Fermi level, eV": {"r²SCAN": 530.3, "LAK": 530.33, "PBEsol": 530.36}, "its_gain_of_electrons_with_the_hole_in_r²SCAN": 0.0, "change_eV": {"r²SCAN": 0.4, "LAK": 0.4, "PBEsol": 0.39}, "parts_of_PBEsol's_change_eV": {"initial_state": 0.25, "final_state": 0.14}}, {"atom": "O258", "which": "2.3 Å from the defect's centre", "place": "4.7 Å into the monoclinic HfO₂(010) from the electrode's outer plane at interface 2", "bonds_angstrom": {"Hf254": 2.075, "Hf273": 2.095, "Hf250": 2.274}, "bond_angles_degrees": [97, 120, 143], "bader_charge": -1.37, "O 1s shift, eV": {"r²SCAN": 0.03, "LAK": 0.01, "PBEsol": 0.02}, "parts_of_PBEsol's_shift_eV": {"initial_state": 0.15, "final_state": -0.13}, "O 1s binding energy from the Fermi level, eV": {"r²SCAN": 530.91, "LAK": 530.9, "PBEsol": 530.93}, "its_gain_of_electrons_with_the_hole_in_r²SCAN": 0.01, "change_eV": {"r²SCAN": -0.03, "LAK": -0.04, "PBEsol": -0.04}, "parts_of_PBEsol's_change_eV": {"initial_state": 0.12, "final_state": -0.16}}], "near_atoms_angstrom": {"Hf254": [1.17, -1.41, -1.26], "O258": [-0.56, -2.19, -0.41], "O264": [2.5, 0.13, -0.13], "Hf251": [-1.66, 1.01, -1.65], "O238": [-0.35, -0.37, -2.57], "O259": [-1.13, 2.37, -0.22], "O286": [0.18, 1.43, 2.26], "O263": [-2.7, -0.27, -0.21], "Hf280": [2.03, 1.25, 1.66], "Hf273": [-1.94, -1.91, 1.14], "O272": [1.6, 2.65, 0.16], "O247": [0.12, 2.05, -2.32], "O294": [2.05, -0.9, 2.25], "O270": [2.2, -2.4, 0.12], "O293": [-2.46, -0.23, 2.24], "O281": [-0.36, -2.53, 2.25], "O242": [2.34, -0.41, -2.69], "O287": [-2.87, -3.7, 2.24]}, "PBEsol's initial-state changes of the near atoms' lines, with no hole, eV": {"Hf254 4f": 0.32, "O258 1s": 0.12, "O264 1s": 0.28, "Hf251 4f": 0.27, "O238 1s": 0.14, "O259 1s": 0.22, "O286 1s": 0.07, "O263 1s": -0.02, "Hf280 4f": 0.06, "Hf273 4f": -0.04, "O272 1s": -0.04, "O247 1s": 0.07, "O294 1s": 0.16, "O270 1s": 0.13, "O293 1s": -0.02, "O281 1s": -0.1, "O242 1s": 0.06}}], "agreement_of_the_functionals_on_the_changes": {"margin": 0.1, "all methods": {"on_each_atom's_sign": {"agree": 1, "disagree": 0, "too_close_to_tell": 1}, "on_each_pair's_order": {"agree": 1, "disagree": 0}}, "LAK against r²SCAN": {"on_each_atom's_sign": {"agree": 1, "disagree": 0, "too_close_to_tell": 1}, "on_each_pair's_order": {"agree": 1, "disagree": 0}, "mean_difference": -0.005, "mean_absolute_difference_as_percent_of_the_mean_size": 2.3, "mean_absolute_difference_in_changes_between_atoms_as_percent_of_their_mean_size": 2.3}, "PBEsol against r²SCAN": {"on_each_atom's_sign": {"agree": 1, "disagree": 0, "too_close_to_tell": 1}, "on_each_pair's_order": {"agree": 1, "disagree": 0}, "mean_difference": -0.01, "mean_absolute_difference_as_percent_of_the_mean_size": 4.7, "mean_absolute_difference_in_changes_between_atoms_as_percent_of_their_mean_size": 0.0}}, "median minutes for one hole on 32 CPUs, with each functional starting from the last one's orbitals": {"PBEsol": 11.2, "r²SCAN": 8.5, "LAK": 15.8}, "run_times": ["single points of the ground state in VASP, in PBEsol, then r²SCAN, then LAK, 2 runs (295 to 296 atoms): 3,055 to 3,753 s each on 32 vCPUs (AMD EPYC).", "single points with a core hole in VASP, in PBEsol, then r²SCAN, then LAK, 6 runs (295 to 296 atoms): 1,651 to 3,877 s each on 32 vCPUs (AMD EPYC, Intel Xeon)."]}